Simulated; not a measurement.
{"formula": "Zr4Ru3Pd", "space_group": "Pmmm", "property": "electric field gradients and quadrupole couplings", "method": {"name": "r²SCAN", "program": "our DFT code", "known_error": "In our tests on 74 crystals, 83 quadrupole couplings of various elements lay typically 10% from the measured ones, and within 25% four times in five, though small ones can be far off."}, "notes": ["The gradients are for atoms at rest. Vzz is the tensor's principal value of largest size. A coupling is the size of eQVzz/h, for the isotope's tabulated quadrupole moment Q (Stone, IAEA, INDC(NDS)-0833, 2021). A site's number counts its element's sites in the structure's order.", "The gradient at Pd is what is left of large parts that cancel. In our repeats of gradients over 0.3 × 10²¹ V/m² that passed our other checks, our DFT code's and VASP's sizes differed by over a quarter at 3 of 36 sites of Pd and 12 of 55 of Pt."], "caution": "Some of these results are doubtful; see the notes after them.", "values": {"sites": {"Zr1": {"Vzz_1e21_V_per_m2": 0.65, "asymmetry": 0.66, "isotope": "91Zr", "quadrupole_coupling_size_MHz": 2.75, "highest_NQR_line_MHz": 0.77}, "Zr2": {"Vzz_1e21_V_per_m2": 3.31, "asymmetry": 0.34, "isotope": "91Zr", "quadrupole_coupling_size_MHz": 14.1, "highest_NQR_line_MHz": 4.13}, "Zr3": {"Vzz_1e21_V_per_m2": 1.69, "asymmetry": 0.96, "isotope": "91Zr", "quadrupole_coupling_size_MHz": 7.19, "highest_NQR_line_MHz": 1.91}, "Ru1": {"Vzz_1e21_V_per_m2": 1.09, "asymmetry": 0.7, "isotope": "101Ru", "quadrupole_coupling_size_MHz": 12.1, "highest_NQR_line_MHz": 3.38}, "Ru2": {"Vzz_1e21_V_per_m2": -2.05, "asymmetry": 0.38, "isotope": "101Ru", "quadrupole_coupling_size_MHz": 22.8, "highest_NQR_line_MHz": 6.66}, "Pd": {"Vzz_1e21_V_per_m2": 2.4, "asymmetry": 0.47, "Vzz_axis": "along a", "isotope": "105Pd", "quadrupole_coupling_size_MHz": 38.4, "highest_NQR_line_MHz": 11.1}}}, "structure": {"cell": {"a": 3.255, "b": 4.665, "c": 9.281}, "sites": [["Zr", "1a", 0, 0, 0], ["Zr", "1c", 0, 0, 0.5], ["Zr", "2r", 0, 0.5, 0.2442], ["Ru", "1f", 0.5, 0.5, 0], ["Ru", "2s", 0.5, 0, 0.2486], ["Pd", "1h", 0.5, 0.5, 0.5]], "relaxed_in": "r²SCAN", "starting_structure": "a calculated one from the Alexandria database"}, "ground_state": {"method": "r²SCAN", "program": "our DFT code", "energy_above_hull_meV_per_atom": 49, "magnetic_order": "none"}, "notes_on_the_results": {"notes": ["By Löwdin's projections, Pd's d orbitals hold 9.23 electrons, and dxy + dx²−y² − (dxz + dyz)/2 − dz² is 0.00, with z along the axis of Vzz. These counts move charge from anions to cations, so they compare only between sites with like neighbours, and to about 0.03 electron. A positive imbalance makes Vzz more positive, but uneven p orbitals, which aren't counted, often outweigh it.", "At Zr1, Zr2, Zr3, Ru1 and Ru2, a coarser mesh of k-points may change the gradient by up to a quarter, or by 0.04 × 10²¹ V/m² where it is small.", "Where the asymmetry is near 1, Vzz's sign and axis say little."]}, "run_times": {"this_property": ["Our DFT code, r²SCAN single point with electric field gradients, 2 runs (8 atoms): 14 s (1,300 k-points) and 22 s (2,808 k-points) on 16 vCPUs (AMD EPYC).", "Our DFT code, r²SCAN single point (8 atoms, 616 k-points): 34 s on 4 vCPUs (Intel Xeon).", "Together these used 12 vCPU-minutes."]}}